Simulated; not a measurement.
{"formula": "SrCu2O3", "space_group": "Cmmm", "property": "barrier to an ion's migration", "of": {"ion": "O", "charge": -2, "mechanism": "vacancy", "path": "the easiest that leads in all three directions"}, "method": {"name": "r²SCAN in a supercell, on paths from nudged elastic bands in the learned potential PET-OMat", "program": "The DFT code, with UPET 0.3.1 and ASE 3.30 for the paths", "known_error": ""}, "notes": ["The barrier is the least energy, above the lowest form of one isolated vacancy, at which the hops that were found join into one network in three directions. The energy to make the vacancy, its binding to other defects, and zero-point motion are left out.", "The supercell has 96 atoms and repeats every 10.5 Å, with the crystal's lattice held. The vacancy is made by removing O²⁻, against a uniform background charge, so no polaron goes with it.", "The potential's own figures and the size corrections come from structures that the learned potential PET-OMat relaxed and DFT didn't. The potential was trained on PBE, and has no notion of charge.", "Each energy has its own size correction, for the strain between the defect and its periodic copies, which the potential finds in a cell of 288 atoms.", "An element's sites are numbered in the order in which the structure lists them.", "The search follows a limited number of forms and hops, and can miss a lower path.", "Fixed settings of the search for hops, unless a run says otherwise: BFGS relaxes the defect's forms to 0.015 eV/Å or for 150 steps, whichever comes first. Each hop is first relaxed halfway along, in up to 5 of the roomiest ways past the atoms in between. Only hops that may bear on a barrier, and a few more, get a band, by one of those ways. Another way gets one only if its middle lies below that band's top, so a lower way can be missed. A band starts with 5 to 9 images between its ends, and has springs of 1 eV/Å² and the improved tangent. FIRE moves it to 0.3 eV/Å or for 25 steps, and then, with its top image climbing and looser limits for the others, to 0.04 eV/Å or for 80 steps. A band that passes a resting place is split there. A top image that hasn't settled is then moved on its own, by BFGS. A hop is given up if its ends relax to other places, if over 0.12 eV/Å is left on its top image, or if an atom jumps over 2.2 Å between images. In a larger cell BFGS relaxes each form and saddle to 0.01 eV/Å or for 110 steps, with a saddle kept from moving along its unstable mode, or along its band if none is found. It counts as lost there if its fastest atom's distance to one of its 4 nearest neighbours changes by over 0.3 Å. Any band still running 120 minutes into the search is stopped, and so is any relaxation at 180 minutes.", "Fixed settings of the denser bands in PET-OMat: up to 12 hops that still have no saddle, and may decide the easiest path or the barrier that was asked for, get such bands from two starts, and keep the lower. Those have 7 to 35 images between their ends, whatever number the run has set, and springs of 5 eV/Å². FIRE moves them whole for up to 250 steps, and only then do their top images climb, by BFGS. They are given up 220 minutes into the search, and in this potential the search's other two limits on time are 180 minutes longer than usual.", "Fixed settings of DFT's correction of a hop: it takes up to 10 quasi-Newton steps, which start from the potential's force constants and move no atom over 0.2 Å. They end once the next is predicted to change the energy by under 0.02 eV, or 0.06 after the last that is allowed, and that change is added. A saddle whose first forces reach 0.15 eV/Å (rms) is also tested by a step off it, if any step is left.", "The remaining notes are on the crystal's structure and ground state.", "The measured crystal that matches it was made under high pressure, and may be only metastable at normal pressure.", "r²SCAN can choose the wrong magnetic order, or give one to a crystal that really has none."], "caution": "Some of these results are doubtful; see the notes after them.", "values": {"barrier_in_all_three_directions_eV": 1.9, "hops_calculated_in_DFT": [{"between": "O2 and O1", "length_Å": 2.77, "direction": "in the ab plane", "saddle_above_the_lowest_form_eV": 1.9}], "neighbours_of_the_moving_ion": {"at_the_limiting_saddle": "1 Cu at 1.73 Å and 2 Sr at 2.35 Å", "nearest_other_atom_there": "Cu at 2.83 Å", "nearest_Cu_there_had_they_not_moved": "1.51 Å", "nearest_Cu_when_it_is_on_its_lattice_site": "2 at 1.91 Å"}, "size_correction_in_the_barrier_eV": -0.01, "by_the_learned_potential_alone": {"barrier_in_all_three_directions_eV": 1.93, "energies_along_the_limiting_hop_without_size_correction_eV": [0.0, 0.29, 0.97, 1.67, 1.93, 1.47, 1.14], "limiting_hop_bows_by_Å": 0.2}}, "structure": {"cell": {"a": 3.919, "b": 11.526, "c": 3.505}, "sites": [["Sr", "2a", 0, 0, 0], ["Cu", "4j", 0, 0.3347, 0.5], ["O", "2c", 0.5, 0, 0.5], ["O", "4j", 0, 0.1703, 0.5]], "relaxed_in": "r²SCAN", "starting_structure": "a calculated one from the Materials Project"}, "ground_state": {"method": "r²SCAN", "program": "dft", "energy_above_hull_meV_per_atom": 8, "magnetic_order": "antiferromagnetic"}, "notes_on_the_results": {"notes": ["As the potential relaxes it, without DFT, the vacancy is lowest at O2. It is 1.14 eV higher at O1.", "The path also needs 2 other kinds of hop, with lower saddles, which this calculation left to the potential.", "The supercell's net moment is 0.0 μB with the vacancy at rest, and 0.0 at the saddle. Each was started from one pattern of spins, and other states of the spins or orbitals, which weren't searched, could shift the barrier.", "On the potential's vacancy and saddle, r²SCAN found forces of 0.28 eV/Å (rms). Relaxing them in r²SCAN moved atoms by up to 0.16 Å. That took 2 steps for the vacancy and 3 steps for the saddle.", "Of 12 candidate hops, the potential has a finished band for 9. With no correction for the cell's size, it has the limiting hop's top at 1.93 eV. The lowest hops that this calculation left to the potential are one from O2 to O2, of 3.50 Å along c, with its top at 0.92 eV; one from O2 to O2, of 2.69 Å in the ab plane, at 0.96 eV; one from O2 to O2, of 4.42 Å, at 1.60 eV. Those with no finished band include one from O2 to O1, of 3.80 Å along b, whose roughly relaxed middle lies at 2.49 eV.", "No barrier is given for the easiest path, since DFT didn't settle the saddle in 10 steps from the learned potential's structure.", "To the potential this lattice is squeezed, with a mean pressure of 3.7 GPa, which can shift its own values. PET-OMat takes no spins as input, and learned mostly from parallel ones.", "In the supercell the potential has 0.92 eV for the saddle that limits its own easiest path, and on the same structures, with no atom moved, a second potential, MACE-MPA-0, has 0.72 eV.", "The remaining notes are on the crystal's structure and ground state.", "The crystal's relaxation began in space group Pmmn with 12 atoms in the primitive cell, and ended within 0.03 Å of the higher symmetry of space group Cmmm.", "Without a U, the gap in r²SCAN of a compound with moments on an open d shell can be several times too narrow."]}, "run_times": {"this_property": ["The learned potential PET-OMat, relaxations and nudged elastic bands for a vacancy's hops, then single points of the smaller cell in MACE-MPA-0 (95 atoms, at least 9 paths, minima and saddles relaxed again with 287 atoms): 42 min on 16 vCPUs (AMD EPYC).", "The learned potential PET-OMat, finite-difference Hessian to precondition DFT's steps, 2 runs (95 atoms): 69 s to 1.7 min each on 4 vCPUs (AMD EPYC).", "r²SCAN single point, 8 runs (95 atoms, 1 k-point, spin-polarised, charged cell): 26 to 40 s each on 16 vCPUs (AMD EPYC), summing to 4.0 min.", "Together these used 12 vCPU-hours."]}}